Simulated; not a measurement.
{"formula": "Nb2VSe6", "space_group": "P-1", "property": "orbital make-up of the electronic states", "method": {"name": "r²SCAN+rVV10, with Löwdin's projections of the states", "program": "our DFT code", "known_error": "In our tests on 61 crystals, our DFT code and VASP agreed within 0.05 eV on a centre and 1 point on a share nine times in ten, but another choice of orbitals often changes a share by 10 to 60% of itself, and typically moves a centre by 0.1 eV, or by 0.3 for an early metal's d and 0.7 for a metal's p."}, "notes": ["Our DFT code projects the states on free atoms' orbitals, made orthogonal by Löwdin's method, and our own script averages over energy, so counts and shares are approximate.", "A shell's centre is the mean energy of the middle 80% of its filled states, over all its element's atoms, and its marks are the means around their 10% and 90% points. Its count includes its share of the bonds, so a formally empty shell has one too.", "Energies are from the Fermi level, and states are counted down to −17 eV. A shell may have gaps between its marks, so its centre is a mean and needn't be a level. Weight in a distant band can pull a mark far out, and the centre too.", "Densities of states are of both spins, and are converged to about 5%, except beside narrow peaks and in dips. Those at the Fermi level are averaged over about 0.1 eV, so beside a steep edge they take in its tail.", "The rest of the states lies in shells that aren't named, such as most elements' outer s, or in no orbital, as between the atoms. Most metals' empty p shells aren't projected on, so their neighbours' counts and shares take in part of that weight.", "These states are calculated without spin–orbit coupling, which would split Se 4p.", "The remaining notes are on the crystal's structure and ground state.", "Without a U, r²SCAN+rVV10 can turn an insulating sulfide or selenide with moments into a metal, as r²SCAN did GaV₄S₈ in our tests, though most such metals had no gap in HSE06 either.", "r²SCAN+rVV10 can give a metal moments that are too large, or that the real one lacks, and can choose the wrong order."], "caution": "The crystal's structure or ground state is in some doubt; see the notes after the results.", "structure": {"cell": {"a": 3.514, "b": 7.555, "c": 8.337, "alpha": 71.64, "beta": 78.08, "gamma": 89.8}, "sites": [["Nb", "2i", 0.3848, 0.685, 0.3005], ["V", "1a", 0, 0, 0], ["Se", "2i", 0.1598, 0.0766, 0.6713], ["Se", "2i", 0.1678, 0.5801, 0.6579], ["Se", "2i", 0.4892, 0.2459, 0.014]], "relaxed_in": "r²SCAN+rVV10", "starting_structure": "a calculated one from the Alexandria database"}, "values": {"filled_shells": {"Nb 4d": {"electrons_per_atom": 4.0, "centre_eV": null, "lower_mark_eV": null, "upper_mark_eV": -1.1}, "V 3d": {"electrons_per_atom": 3.8, "centre_eV": -1.67, "lower_mark_eV": -4.6, "upper_mark_eV": -0.2}, "Se 4p": {"electrons_per_atom": 4.4, "centre_eV": -3.11, "lower_mark_eV": -4.9, "upper_mark_eV": -1.3}}, "states_at_the_fermi_level_per_eV_per_atom": 0.24, "mean_states_per_eV_per_atom_in_ranges_from_the_fermi_level": {"−1.5 to 0 eV": 0.47, "−0.3 to 0 eV": 0.36, "0 to 0.3 eV": 0.22, "0 to 1.5 eV": 0.53}, "shares_at_the_fermi_level_percent": {"V 3d": 45, "Se 4p": 29, "Nb 4d": 23, "the rest": 2}, "states_at_the_fermi_level_per_eV_per_atom_of_its_element": {"Nb 4d": 0.25, "V 3d": 1.0, "Se 4p": 0.11}}, "ground_state": {"method": "r²SCAN+rVV10", "program": "our DFT code", "energy_above_hull_meV_per_atom": 32, "magnetic_order": "antiferromagnetic"}, "notes_on_the_results": {"notes": ["Part of Nb 4d lies far down, among the s bands, which pull its lower mark down to −8.7 eV, and can pull its centre too, which comes out at −3.42 eV, so neither is given as a value.", "Within 1.5 eV of the Fermi level the density of states, per eV and atom and averaged over about 0.1 eV, is highest (0.93) at the upper end of that range. Within 1.5 eV of the Fermi level it is lowest (0.21) at +0.10 eV.", "The remaining notes are on the crystal's structure and ground state.", "The crystal's relaxation began in space group C2/m with 9 atoms in the primitive cell, and didn't keep that symmetry.", "Against the structure on which the magnetic orders were first compared, the lowest one's relaxation strains the crystal by up to 1.8% and shifts atoms by up to 0.18 Å."]}, "run_times": {"this_property": ["Our DFT code, r²SCAN+rVV10 single point with density of states (18 atoms, 150 k-points, 891-point k-mesh for the density of states, spin-polarised): 3.5 min on 16 vCPUs (AMD EPYC)."]}}